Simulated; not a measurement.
{"formula": "ScCd7", "space_group": "Cmcm", "property": "orbital make-up of the electronic states", "method": {"name": "r²SCAN, with Löwdin's projections of the states", "program": "our DFT code", "known_error": "In our tests on 61 crystals, our DFT code and VASP agreed within 0.05 eV on a centre and 1 point on a share nine times in ten, but another choice of orbitals often changes a share by 10 to 60% of itself, and typically moves a centre by 0.1 eV, or by 0.3 for an early metal's d and 0.7 for a metal's p."}, "notes": ["Our DFT code projects the states on free atoms' orbitals, made orthogonal by Löwdin's method, and our own script averages over energy, so counts and shares are approximate.", "A shell's centre is the mean energy of the middle 80% of its filled states, over all its element's atoms, and its marks are the means around their 10% and 90% points. Its count includes its share of the bonds, so a formally empty shell has one too.", "In our tests against measurement (in arXiv:1505.05245 and arXiv:2007.11150), r²SCAN put the d states of Zn and Cd 1.6 to 3.2 eV too high.", "Energies are from the Fermi level, and states are counted down to −17 eV. A shell may have gaps between its marks, so its centre is a mean and needn't be a level. Weight in a distant band can pull a mark far out, and the centre too.", "Densities of states are of both spins, and are converged to about 5%, except beside narrow peaks and in dips. Those at the Fermi level are averaged over about 0.1 eV, so beside a steep edge they take in its tail.", "The d shell of Sc is wide enough to take in part of the neighbours' states, so its weight in the filled states and at the Fermi level can be too high."], "caution": "Some of these results are doubtful; see the notes after them.", "structure": {"cell": {"a": 7.328, "b": 10.053, "c": 9.311}, "sites": [["Sc", "4c", 0, 0.0219, 0.25], ["Cd", "4c", 0, 0.5872, 0.25], ["Cd", "8e", 0.2899, 0, 0], ["Cd", "8f", 0, 0.209, 0.5179], ["Cd", "8g", 0.2019, 0.3005, 0.25]], "relaxed_in": "r²SCAN", "starting_structure": "a calculated one from the Materials Project"}, "values": {"filled_shells": {"Sc 3d": {"electrons_per_atom": 2.4, "centre_eV": -1.27, "lower_mark_eV": -4.7, "upper_mark_eV": -0.2}, "Cd 4d": {"electrons_per_atom": 10.0, "centre_eV": -9.27, "lower_mark_eV": -9.9, "upper_mark_eV": -8.7}}, "states_at_the_fermi_level_per_eV_per_atom": 0.42, "mean_states_per_eV_per_atom_in_ranges_from_the_fermi_level": {"−1.5 to 0 eV": 0.42, "−0.3 to 0 eV": 0.45, "0 to 0.3 eV": 0.34, "0 to 1.5 eV": 0.4}, "shares_at_the_fermi_level_percent": {"Sc 3d": 44, "Cd 4d": 1, "the rest": 54}, "states_at_the_fermi_level_per_eV_per_atom_of_its_element": {"Sc 3d": 1.47, "Cd 4d": 0.006}}, "ground_state": {"method": "r²SCAN", "program": "our DFT code", "energy_above_hull_meV_per_atom": 0, "magnetic_order": "none"}, "notes_on_the_results": {"notes": ["Within 1.5 eV of the Fermi level the density of states, per eV and atom and averaged over about 0.1 eV, is highest (0.68) at the upper end of that range. Within 1.5 eV of the Fermi level it is lowest (0.31) at +0.25 eV.", "The rest of the states lies in shells that aren't named, such as most elements' outer s, or in no orbital, as between the atoms. At the Fermi level it is so large that the named shells are a poor description. Most metals' empty p shells aren't projected on, so their neighbours' counts and shares take in part of that weight."]}, "run_times": {"this_property": ["Our DFT code, r²SCAN single point with density of states (16 atoms, 144 k-points, 847-point k-mesh for the density of states): 52 s on 16 vCPUs (AMD EPYC)."]}}